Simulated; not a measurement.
{"formula": "Na5PaS5", "space_group": "C2/m", "property": "phonon spectrum", "method": {"name": "harmonic phonons by finite displacements in r²SCAN", "program": "The DFT code for the forces and phonopy 4.13 for the interpolation, with our own scripts for the force constants and sums", "known_error": "In our tests of r²SCAN on insulators without moments, the highest optical frequency at Γ, without any longitudinal shift, was typically 1.3% from the measured one (91 crystals) and the entropy at 298 K 1.2% (62), with nine in ten within about 6 and 4%, but one soft polar mode was 30% too low."}, "notes": ["The force constants are from frozen waves at 6 distinct wavevectors, on a superlattice that is at least 10 Å across.", "The LO–TO splitting is from Born charges and ε∞ found by perturbation theory with r²SCAN.", "The optical frequencies at Γ are without the shift of the longitudinal modes.", "The sums over the modes are given whether or not the crystal survives to each temperature, and leave out anharmonicity and thermal expansion.", "An instability between the calculated wavevectors could be missed, as could a weak one to a uniform strain.", "The Debye temperature is that of a Debye spectrum with the same mean frequency, and can lie far from the usual one, which rests on the sound waves.", "The dispersion's lines are in the reciprocal axes of the conventional cell, and run from Γ up to the wave that doubles the primitive cell. A point with * is interpolated, which is least sure for the lowest branches, and can make a real mode imaginary. At ζ = 0 the longitudinal modes have their shift for that direction.", "Wavevectors q are in the reciprocal axes of the conventional cell.", "The vibrations are calculated without spin–orbit coupling, which can shift them with such heavy atoms.", "The remaining notes are on the crystal's structure and ground state.", "Few compounds of Pa have been made, so a missing competing phase is likelier than usual.", "The gap in r²SCAN is typically 20 to 30% too narrow, by our tests.", "With spin–orbit coupling a gap in r²SCAN is usually too narrow, so it needn't be nearer the real one than the gap without."], "structure": {"cell": {"a": 13.175, "b": 5.488, "c": 7.899, "beta": 108.44}, "sites": [["Na", "2a", 0, 0, 0], ["Na", "4i", 0.3051, 0, 0.1728], ["Na", "4i", 0.3171, 0, 0.6406], ["Pa", "2c", 0, 0, 0.5], ["S", "2d", 0, 0.5, 0.5], ["S", "4i", 0.1429, 0, 0.3317], ["S", "4i", 0.1531, 0, 0.812]], "relaxed_in": "r²SCAN", "starting_structure": "a calculated one from the Open Quantum Materials Database"}, "values": {"has_imaginary_modes": false, "highest_frequency_cm-1": 366, "optical_frequencies_at_gamma_cm-1": [82, 98, 101, 105, 110, 111, 120, 125, 141, 141, 144, 146, 160, 161, 167, 173, 176, 197, 200, 222, 229, 231, 234, 239, 253, 257, 261, 269, 296, 338], "highest_longitudinal_frequency_at_gamma_cm-1": 356, "frequencies_at_zone_boundary_cm-1": {"q = (0, 0, 1/2)": [28, 39, 70, 76, 92, 96, 104, 120, 123, 131, 132, 137, 142, 145, 150, 153, 156, 164, 167, 182, 188, 198, 223, 229, 232, 233, 238, 253, 259, 272, 296, 338, 341], "q = (1, 0, 1/2)": [46, 52, 72, 74, 80, 84, 91, 120, 123, 125, 127, 136, 140, 144, 144, 149, 160, 163, 184, 188, 202, 204, 226, 227, 229, 233, 237, 254, 256, 271, 309, 310, 346], "q = (1, 0, 0)": [54, 55, 73, 84, 85, 93, 98, 100, 110, 113, 129, 137, 139, 146, 149, 152, 162, 164, 172, 181, 191, 202, 229, 229, 233, 234, 242, 256, 261, 267, 285, 338, 346], "q = (1/2, 1/2, 0)": [56, 60, 91, 97, 110, 119, 119, 125, 128, 133, 138, 144, 151, 151, 162, 164, 172, 177, 188, 194, 195, 199, 200, 210, 210, 215, 233, 256, 269, 279, 288, 307, 366], "q = (1/2, 1/2, 1/2)": [74, 80, 84, 94, 107, 113, 125, 127, 131, 133, 141, 145, 145, 153, 161, 172, 176, 182, 187, 191, 195, 198, 199, 204, 210, 212, 230, 261, 274, 274, 288, 308, 366]}, "dispersion_cm-1": {"(ζ, 0, 0)": {"ζ = 0": [0, 0, 0, 82, 98, 101, 105, 109, 111, 120, 125, 141, 141, 146, 147, 160, 161, 167, 176, 180, 198, 214, 222, 229, 231, 234, 239, 253, 261, 269, 279, 338, 350], "ζ = 1/2*": [34, 35, 52, 82, 97, 99, 100, 106, 110, 115, 126, 138, 139, 145, 149, 152, 163, 168, 176, 179, 196, 203, 225, 231, 234, 236, 240, 254, 258, 271, 281, 338, 348], "ζ = 1": [54, 55, 73, 84, 85, 93, 98, 100, 110, 113, 129, 137, 139, 146, 149, 152, 162, 164, 172, 181, 191, 202, 229, 229, 233, 234, 242, 256, 261, 267, 285, 338, 346]}, "(0, ζ, 0)": {"ζ = 0": [0, 0, 0, 83, 98, 101, 109, 111, 114, 119, 125, 141, 141, 144, 146, 160, 161, 167, 173, 176, 197, 200, 229, 231, 234, 239, 246, 257, 261, 269, 296, 338, 344], "ζ = 1/2*": [56, 63, 87, 103, 105, 109, 122, 125, 129, 134, 137, 151, 153, 154, 162, 163, 171, 177, 191, 192, 195, 198, 201, 206, 207, 217, 236, 256, 269, 278, 290, 306, 365], "ζ = 1": [54, 55, 73, 84, 85, 93, 98, 100, 110, 113, 129, 137, 139, 146, 149, 152, 162, 164, 172, 181, 191, 202, 229, 229, 233, 234, 242, 256, 261, 267, 285, 338, 346]}, "(0, 0, ζ)": {"ζ = 0": [0, 0, 0, 82, 98, 101, 105, 109, 111, 121, 129, 141, 141, 146, 148, 160, 161, 167, 176, 176, 200, 204, 222, 229, 231, 234, 239, 253, 261, 267, 290, 338, 344], "ζ = 1/4*": [19, 26, 48, 80, 95, 100, 104, 112, 117, 124, 133, 137, 142, 145, 151, 157, 161, 167, 169, 182, 191, 201, 223, 229, 231, 234, 239, 253, 259, 272, 292, 338, 343], "ζ = 1/2": [28, 39, 70, 76, 92, 96, 104, 120, 123, 131, 132, 137, 142, 145, 150, 153, 156, 164, 167, 182, 188, 198, 223, 229, 232, 233, 238, 253, 259, 272, 296, 338, 341]}}, "density_of_states": {"bin_width_cm-1": 20, "percent_of_modes": [0, 1, 3, 4, 7, 8, 12, 12, 10, 9, 5, 10, 4, 6, 2, 2, 1, 2, 1]}, "mean_frequency_cm-1": 176, "mean_frequency_by_element_cm-1": {"Na": 160, "Pa": 113, "S": 205}, "debye_temperature_of_the_mean_frequency_K": 338, "widest_gap_cm-1": 0, "zero_point_energy_meV_per_atom": 32.8, "vibrational_free_energy_meV_per_atom": {"50 K": 32, "100 K": 29, "200 K": 11, "298 K": -18, "600 K": -148, "1000 K": -380}, "vibrational_entropy_J_per_K_mol_atoms": {"50 K": 2.9, "100 K": 10.4, "200 K": 23.4, "298 K": 32.3, "600 K": 49.1, "1000 K": 61.7}, "isochoric_heat_capacity_J_per_K_mol_atoms": {"50 K": 6.4, "100 K": 15.2, "200 K": 21.5, "298 K": 23.3, "600 K": 24.5, "1000 K": 24.8}, "isochoric_specific_heat_at_298_K_J_per_g_K": 0.506, "mean_on_site_force_constant_N_per_m": {"Na": 38, "Pa": 252, "S": 91}, "rms_displacement_along_one_axis_at_298_K_Å": {"Na": 0.14, "Pa": 0.085, "S": 0.11}, "rms_displacement_along_one_axis_at_0_K_Å": {"Na": 0.072, "Pa": 0.031, "S": 0.056}, "rms_displacement_by_axis_at_298_K_Å": {"Na": {"a": 0.138, "b": 0.143, "c": 0.14}, "Pa": {"a": 0.086, "b": 0.081, "c": 0.086}, "S": {"a": 0.109, "b": 0.11, "c": 0.112}}}, "ground_state": {"method": "r²SCAN", "program": "dft", "energy_above_hull_meV_per_atom": 11, "magnetic_order": "none"}, "notes_on_the_results": {"notes": ["The zone's boundary is listed only where a wave doubles the cell. The softest mode there has 56% of its kinetic energy on Pa, 29% on S and 15% on Na, and moves the atoms mostly along b.", "The spectrum has no gap wider than 6 cm⁻¹."]}, "run_times": {"this_property": ["r²SCAN single point (11 atoms, 120 k-points): 10 s on 4 vCPUs (AMD EPYC).", "r²SCAN single point, 102 runs: from 6 s (11 atoms, 120 k-points) to 49 s (22 atoms, 60 k-points) on 16 vCPUs, summing to 28 min.", "r²SCAN DFPT permittivity and Born charges with their ground state (11 atoms, 50 k-points, 72-point k-mesh for the field's response in a reduced basis, 480-point k-mesh for the sum of the electric susceptibility): 72 s on 16 vCPUs (AMD EPYC).", "phonopy, phonon spectrum and thermal properties from given force constants (11 atoms): 4 s on 4 vCPUs (AMD EPYC).", "phonopy, phonon density of states from given force constants (11 atoms): 3 s on 4 vCPUs (AMD EPYC).", "phonopy, phonon dispersion from given force constants (11 atoms): 2 s on 4 vCPUs (AMD EPYC).", "Together these used 7.7 vCPU-hours."]}}